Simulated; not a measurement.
{"material": "Re on GaN(000-1)", "family": "contacts to nitride semiconductors", "design": {"semiconductor": "GaN", "face": "(000-1)", "contact": "Re"}, "name": "Re on GaN(000-1)", "semiconductor": "GaN", "semiconductor_face": "(000-1)", "contact": "Re", "contact_structure": "hcp", "contact_space_group": "P6_3/mmc", "spin": "none, so any magnetic order is left out", "terminating_element": null, "segregated_element": null, "method": "Periodic cells of alternating semiconductor and contact, each with two interfaces and its own orientation of the contact, which takes the strain. The learned potential PET-MAD chose each cell's endings and arrangement. Our DFT code then relaxed all but the semiconductor's middle in r²SCAN (PAW, 480 eV). A barrier joins r²SCAN's Fermi level to the bulk's HSE06 band edges through the electrostatic potential in that middle, with spin–orbit coupling in the valence edge. It is the named face's, and the interface energy is the mean of that face's and the opposite one's. The interface energy is against the bulk semiconductor and the strained contact, whose strain energy is the learned potential's, at the chemical potentials given, which are in the middle of any range that is left free, and against the pure element for any added atoms. That with no reservoir has each cell at the potentials that favour it least, of those that the two crystals allow. A relaxation has settled once its forces are under 0.12 eV/Å and the next step promises under 0.03 eV, or once they are under 0.35 eV/Å and two steps have gained under 0.03 eV.", "check_against_measurements": {"summary": "This method failed its comparison with measurements on such contacts. Against published electron barriers of 13 contacts on GaN and AlN, it was 1.16 eV off (root mean square), though studies of n-type and p-type layers differ by more than that among themselves. Within one study, the difference between two contacts was 1.00 eV off, which is worse than the 0.42 eV of predicting none. AlGaN₂, BN, most compounds and interface energies are unchecked. That comparison came before the search was made to favour stoichiometric faces, and a rerun of most of its cases was still worse than predicting none. The calculated gaps of GaN and AlN are 3.15 and 5.61 eV, against a measured 3.43 (Liu et al., MRS Proceedings) and 6.02 (Physical Review B 82, 075208, 2010). So these values are this method's, and aren't known to be a real contact's.", "properties": {}}, "notes": ["on this polar face the barrier is rough, as the potential's slope in the semiconductor's middle is followed in a straight line to the face", "every interface is clean and at 0 K; the search lets the outer 3 to 4 Å of each crystal mix, which for a reactive metal can take up most or all of the contact, as that may be only 11 Å thick", "the search is short and can miss the lowest arrangement, and the barriers have no image lowering or band bending", "the k-mesh is shifted to leave out the zone's centre, so states at a band's very edge aren't sampled; a negative barrier means that the Fermi level lies in the band, and its size is rough", "VASP supplied the band edges' small steps from the k-mesh to the true extrema, and the spin–orbit shift", "in choosing the cells, any more or less N than a stoichiometric face has was priced at whichever end of the semiconductor's range of chemical potentials favours it least", "the search could add or remove outer atoms, so the element that meets the contact needn't be the one that usually ends this face"], "caution": "Some of these results are doubtful; see the notes after them.", "electron_barrier_eV": 0.57, "hole_barrier_eV": 2.58, "hse06_band_gap_eV": 3.15, "interface_energy_J_per_m2": 2.1, "interface_energy_with_no_reservoir_J_per_m2": 2.51, "values_are": "means over the cells", "cells_without_a_result": 0, "barrier_standard_error_eV": 0.28, "barrier_standard_error_is": "from these cells' scatter", "chemical_potentials_against_the_elements_eV": {"Ga": -0.65, "N": -0.65, "Re": 0.0}, "cells": [{"contact_face": "(0001)", "contact_strains_percent": [0.1, 0.1], "area_angstrom2": 26.4, "formula": "Ga24N26Re28", "electron_barrier_eV": 0.29, "hole_barrier_eV": 2.86, "interface_energy_J_per_m2": 2.1, "rough_electron_barrier_at_the_opposite_face_eV": 1.38, "k_mesh": [6, 6, 1], "largest_force_eV_per_angstrom": 0.061, "relaxation_settled": true, "thickest_mixed_layer_angstrom": 0.0, "contact_atoms": 28, "contact_atoms_over_3.6_angstrom_from_the_semiconductors": 18, "structure_from_the_learned_potential": {"lattice_angstrom": [[4.783, 2.761, 0.0], [-4.783, 2.761, 0.0], [-0.629, 2.101, 37.029]], "species": ["Re", "Re", "Re", "Re", "Re", "Re", "Re", "Re", "N", "N", "Ga", "Ga", "Ga", "N", "N", "N", "Ga", "Ga", "Ga", "N", "N", "N", "Ga", "Ga", "Ga", "N", "N", "N", "Ga", "Ga", "Ga", "N", "N", "N", "Ga", "Ga", "Ga", "N", "N", "N", "Ga", "Ga", "Ga", "N", "N", "N", "Ga", "Ga", "Ga", "N", "N", "N", "Ga", "Ga", "Ga", "N", "N", "N", "Re", "Re", "Re", "Re", "Re", "Re", "Re", "Re", "Re", "Re", "Re", "Re", "Re", "Re", "Re", "Re", "Re", "Re", "Re", "Re"], "cartesian_positions_angstrom": [[-1.776, 2.982, -13.317], [0.664, 1.574, -13.307], [0.63, 4.342, -13.24], [3.033, 2.974, -13.214], [-0.23, 2.864, -11.167], [2.201, 1.513, -11.015], [-2.561, 1.596, -11.028], [-0.118, 0.211, -11.013], [0.528, 4.151, -9.888], [3.022, 2.926, -9.847], [0.047, 3.714, -8.04], [3.174, 3.614, -8.025], [-3.212, 3.699, -8.257], [-1.601, 2.76, -7.566], [1.574, 2.719, -7.417], [0.033, 0.027, -7.427], [-1.6, 2.765, -5.541], [0.016, 0.011, -5.486], [1.588, 2.742, -5.482], [-3.174, 3.671, -4.861], [3.186, 3.688, -4.886], [-0.009, 3.679, -4.883], [-3.188, 3.682, -2.917], [3.188, 3.682, -2.917], [0.0, 3.682, -2.917], [-1.594, 2.761, -2.277], [0.0, 0.0, -2.277], [1.594, 2.761, -2.277], [-1.594, 2.761, -0.32], [0.0, 0.0, -0.32], [1.594, 2.761, -0.32], [-3.188, 3.682, 0.32], [3.188, 3.682, 0.32], [0.0, 3.682, 0.32], [-3.188, 3.682, 2.277], [3.188, 3.682, 2.277], [0.0, 3.682, 2.277], [-1.594, 2.761, 2.917], [0.0, 0.0, 2.917], [1.594, 2.761, 2.917], [-1.597, 2.766, 4.855], [0.004, 0.007, 4.855], [1.596, 2.761, 4.855], [-3.188, 3.685, 5.534], [3.188, 3.685, 5.512], [0.0, 3.685, 5.505], [0.0, 3.687, 7.426], [-1.594, 0.926, 7.438], [-3.189, 3.688, 7.474], [-0.022, 5.509, 8.116], [-1.569, 2.757, 8.116], [1.589, 2.794, 8.117], [-1.6, 2.78, 10.036], [-4.766, 2.767, 10.036], [1.589, 2.754, 10.039], [-3.188, 3.686, 10.531], [-1.592, 0.926, 10.833], [-0.0, 3.688, 10.93], [1.594, 0.928, 12.67], [-0.817, 2.241, 12.659], [3.939, 2.35, 12.661], [1.641, 3.705, 12.664], [0.002, 0.915, 14.771], [-2.385, 2.312, 14.774], [2.382, 2.309, 14.772], [-0.001, 3.686, 14.846], [-0.8, 2.298, 17.068], [1.593, 0.927, 17.047], [1.601, 3.688, 17.072], [3.979, 2.313, 17.072], [-0.001, 3.682, 19.281], [2.39, 2.298, 19.304], [-2.389, 2.309, 19.278], [0.005, 0.923, 19.289], [-0.8, 2.301, 21.545], [1.592, 0.915, 21.549], [1.604, 3.701, 21.511], [3.992, 2.308, 21.531]]}, "structure_relaxed_in_r2scan": {"lattice_angstrom": [[4.783, 2.761, 0.0], [-4.783, 2.761, 0.0], [-0.564, 2.13, 37.084]], "species": ["Re", "Re", "Re", "Re", "Re", "Re", "Re", "Re", "N", "N", "Ga", "Ga", "Ga", "N", "N", "N", "Ga", "Ga", "Ga", "N", "N", "N", "Ga", "Ga", "Ga", "N", "N", "N", "Ga", "Ga", "Ga", "N", "N", "N", "Ga", "Ga", "Ga", "N", "N", "N", "Ga", "Ga", "Ga", "N", "N", "N", "Ga", "Ga", "Ga", "N", "N", "N", "Ga", "Ga", "Ga", "N", "N", "N", "Re", "Re", "Re", "Re", "Re", "Re", "Re", "Re", "Re", "Re", "Re", "Re", "Re", "Re", "Re", "Re", "Re", "Re", "Re", "Re"], "cartesian_positions_angstrom": [[-1.842, 2.972, -13.319], [0.59, 1.574, -13.331], [0.551, 4.303, -13.246], [2.939, 2.916, -13.247], [-0.276, 2.879, -11.2], [2.115, 1.498, -11.015], [-2.623, 1.564, -11.084], [-0.211, 0.202, -11.067], [0.472, 4.172, -9.931], [2.986, 2.976, -9.858], [0.046, 3.72, -8.055], [3.173, 3.618, -8.017], [-3.199, 3.708, -8.279], [-1.589, 2.759, -7.549], [1.572, 2.733, -7.409], [0.034, 0.027, -7.429], [-1.597, 2.767, -5.549], [0.019, 0.011, -5.495], [1.589, 2.746, -5.485], [-3.173, 3.674, -4.854], [3.191, 3.69, -4.875], [-0.007, 3.682, -4.87], [-3.188, 3.682, -2.917], [3.188, 3.682, -2.917], [0.0, 3.682, -2.917], [-1.594, 2.761, -2.277], [0.0, 0.0, -2.277], [1.594, 2.761, -2.277], [-1.594, 2.761, -0.32], [0.0, 0.0, -0.32], [1.594, 2.761, -0.32], [-3.188, 3.682, 0.32], [3.188, 3.682, 0.32], [0.0, 3.682, 0.32], [-3.188, 3.682, 2.277], [3.188, 3.682, 2.277], [0.0, 3.682, 2.277], [-1.594, 2.761, 2.917], [0.0, 0.0, 2.917], [1.594, 2.761, 2.917], [-1.599, 2.762, 4.865], [0.002, 0.004, 4.864], [1.596, 2.758, 4.864], [-3.189, 3.683, 5.526], [3.188, 3.682, 5.51], [-0.0, 3.682, 5.495], [0.0, 3.683, 7.432], [-1.596, 0.921, 7.457], [-3.19, 3.684, 7.485], [-0.014, 5.505, 8.102], [-1.573, 2.761, 8.098], [1.584, 2.784, 8.107], [-1.599, 2.772, 10.048], [-4.777, 2.758, 10.054], [1.586, 2.76, 10.062], [-3.191, 3.682, 10.538], [-1.589, 0.927, 10.747], [-0.009, 3.681, 10.898], [1.592, 0.919, 12.691], [-0.83, 2.236, 12.715], [3.951, 2.352, 12.732], [1.656, 3.681, 12.749], [0.012, 0.914, 14.817], [-2.388, 2.314, 14.818], [2.386, 2.291, 14.822], [0.004, 3.68, 14.816], [-0.797, 2.3, 17.141], [1.591, 0.92, 17.144], [1.594, 3.681, 17.139], [3.986, 2.3, 17.133], [0.003, 3.68, 19.314], [2.387, 2.302, 19.321], [-2.384, 2.307, 19.308], [0.005, 0.922, 19.299], [-0.809, 2.3, 21.577], [1.595, 0.915, 21.588], [1.581, 3.682, 21.563], [3.981, 2.308, 21.595]]}}, {"contact_face": "(0001)", "contact_strains_percent": [1.9, 1.9], "area_angstrom2": 61.6, "formula": "Ga56N61Re54", "electron_barrier_eV": 0.85, "hole_barrier_eV": 2.3, "interface_energy_J_per_m2": 2.1, "rough_electron_barrier_at_the_opposite_face_eV": 1.53, "k_mesh": [4, 4, 1], "largest_force_eV_per_angstrom": 0.034, "relaxation_settled": true, "thickest_mixed_layer_angstrom": 0.0, "contact_atoms": 54, "contact_atoms_over_3.6_angstrom_from_the_semiconductors": 31, "structure_from_the_learned_potential": {"lattice_angstrom": [[6.377, 5.523, 0.0], [-7.971, 2.761, 0.0], [-0.95, 3.584, 34.718]], "species": ["Re", "Re", "Re", "Re", "Re", "Re", "Re", "Re", "Re", "Re", "Re", "Re", "Re", "Re", "Re", "Re", "Re", "Re", "N", "N", "N", "N", "N", "Ga", "Ga", "Ga", "Ga", "Ga", "Ga", "Ga", "N", "N", "N", "N", "N", "N", "N", "Ga", "Ga", "Ga", "Ga", "Ga", "Ga", "Ga", "N", "N", "N", "N", "N", "N", "N", "Ga", "Ga", "Ga", "Ga", "Ga", "Ga", "Ga", "N", "N", "N", "N", "N", "N", "N", "Ga", "Ga", "Ga", "Ga", "Ga", "Ga", "Ga", "N", "N", "N", "N", "N", "N", "N", "Ga", "Ga", "Ga", "Ga", "Ga", "Ga", "Ga", "N", "N", "N", "N", "N", "N", "N", "Ga", "Ga", "Ga", "Ga", "Ga", "Ga", "Ga", "N", "N", "N", "N", "N", "N", "N", "Ga", "Ga", "Ga", "Ga", "Ga", "Ga", "Ga", "N", "N", "N", "N", "N", "N", "N", "Ga", "Ga", "Ga", "Ga", "Ga", "Ga", "Ga", "N", "N", "N", "N", "N", "N", "N", "Re", "Re", "Re", "Re", "Re", "Re", "Re", "Re", "Re", "Re", "Re", "Re", "Re", "Re", "Re", "Re", "Re", "Re", "Re", "Re", "Re", "Re", "Re", "Re", "Re", "Re", "Re", "Re", "Re", "Re", "Re", "Re", "Re", "Re", "Re", "Re"], "cartesian_positions_angstrom": [[-7.562, 2.55, -13.297], [-0.665, 5.34, -13.29], [-3.306, 6.244, -13.255], [2.06, 4.405, -13.253], [-4.891, 1.634, -13.233], [-0.114, 2.582, -13.209], [-2.22, 0.719, -13.211], [-2.784, 3.494, -13.194], [-5.428, 4.393, -13.198], [-1.725, 6.548, -11.124], [0.917, 5.548, -11.159], [3.672, 4.656, -11.011], [-0.584, 0.996, -11.073], [-6.052, 2.748, -11.064], [-3.295, 1.897, -11.049], [-1.194, 3.882, -11.031], [1.512, 2.898, -11.02], [-3.879, 4.756, -11.003], [1.431, 6.99, -9.917], [4.235, 6.209, -9.879], [-0.111, 2.628, -9.855], [-2.81, 3.502, -9.872], [-5.533, 4.263, -9.855], [-6.286, 3.742, -8.067], [-0.014, 3.57, -8.068], [-1.628, 0.908, -8.019], [1.573, 6.47, -8.033], [-1.604, 6.436, -8.365], [-3.162, 3.669, -7.986], [3.176, 3.71, -8.236], [-7.927, 2.762, -7.567], [-0.037, 5.475, -7.568], [-3.193, 5.558, -7.533], [3.145, 5.498, -7.433], [1.634, 2.803, -7.431], [-4.765, 2.768, -7.382], [-1.597, 2.724, -7.367], [-4.779, 2.766, -5.454], [-3.184, 5.546, -5.546], [-1.589, 2.748, -5.446], [-0.021, 5.512, -5.553], [0.014, -0.011, -5.553], [1.611, 2.776, -5.49], [3.172, 5.505, -5.487], [-6.389, 3.687, -4.875], [3.201, 3.675, -4.86], [-3.182, 3.702, -4.866], [-1.591, 6.444, -4.898], [-1.591, 0.893, -4.878], [0.008, 3.688, -4.869], [1.574, 6.431, -4.877], [-6.377, 3.682, -2.917], [3.188, 3.682, -2.917], [-3.188, 3.682, -2.917], [-1.594, 6.443, -2.917], [-1.594, 0.92, -2.917], [0.0, 3.682, -2.917], [1.594, 6.443, -2.917], [-4.783, 2.761, -2.277], [-3.188, 5.522, -2.277], [-1.594, 2.761, -2.277], [0.0, 5.522, -2.277], [0.0, 0.0, -2.277], [1.594, 2.761, -2.277], [3.188, 5.522, -2.277], [-4.783, 2.761, -0.32], [-3.188, 5.522, -0.32], [-1.594, 2.761, -0.32], [0.0, 5.522, -0.32], [0.0, 0.0, -0.32], [1.594, 2.761, -0.32], [3.188, 5.522, -0.32], [-6.377, 3.682, 0.32], [3.188, 3.682, 0.32], [-3.188, 3.682, 0.32], [-1.594, 6.443, 0.32], [-1.594, 0.92, 0.32], [0.0, 3.682, 0.32], [1.594, 6.443, 0.32], [-6.377, 3.682, 2.277], [3.188, 3.682, 2.277], [-3.188, 3.682, 2.277], [-1.594, 6.443, 2.277], [-1.594, 0.92, 2.277], [0.0, 3.682, 2.277], [1.594, 6.443, 2.277], [-4.783, 2.761, 2.917], [-3.188, 5.522, 2.917], [-1.594, 2.761, 2.917], [0.0, 5.522, 2.917], [0.0, 0.0, 2.917], [1.594, 2.761, 2.917], [3.188, 5.522, 2.917], [-4.782, 2.764, 4.857], [-3.189, 5.529, 4.863], [-1.596, 2.762, 4.863], [0.005, 5.525, 4.863], [0.001, 0.004, 4.857], [1.596, 2.765, 4.857], [3.189, 5.526, 4.856], [-6.376, 3.685, 5.518], [3.182, 3.689, 5.517], [-3.194, 3.685, 5.509], [-1.59, 6.451, 5.508], [-1.595, 0.915, 5.517], [0.003, 3.679, 5.508], [1.602, 6.449, 5.518], [-6.376, 3.687, 7.45], [-0.004, 3.675, 7.445], [-1.604, 0.921, 7.455], [3.191, 3.698, 7.456], [-1.582, 6.45, 7.445], [-3.197, 3.695, 7.447], [1.604, 6.441, 7.457], [0.016, 5.518, 8.066], [-1.61, 2.756, 8.068], [-3.19, 5.545, 8.068], [1.607, 2.752, 8.131], [0.006, 0.024, 8.13], [-4.803, 2.761, 8.132], [3.19, 5.527, 8.164], [0.01, 5.501, 10.006], [-1.621, 2.778, 10.008], [-3.166, 5.548, 10.008], [1.557, 2.804, 10.05], [-1.606, 8.239, 10.049], [-4.732, 2.777, 10.053], [3.192, 5.528, 10.119], [-1.549, 6.416, 10.597], [-0.049, 3.668, 10.601], [-3.183, 3.74, 10.601], [1.568, 6.439, 10.779], [3.211, 3.664, 10.782], [-1.582, 0.959, 10.785], [-6.381, 3.691, 11.011], [-0.035, 0.736, 12.672], [2.228, 2.434, 12.68], [-1.247, 6.202, 12.703], [-0.396, 3.519, 12.71], [-3.147, 4.125, 12.707], [1.574, 5.39, 12.777], [-5.405, 2.397, 12.686], [4.118, 4.216, 12.774], [-2.516, 1.483, 12.786], [-2.124, 7.411, 14.806], [1.089, 3.674, 14.813], [-1.597, 4.617, 14.823], [-1.04, 1.892, 14.832], [-4.235, 5.499, 14.825], [-3.756, 2.764, 14.813], [3.184, 5.535, 14.84], [0.484, 6.459, 14.832], [-6.379, 3.696, 14.857], [-1.075, 6.157, 17.068], [4.25, 4.299, 17.06], [-3.184, 4.299, 17.068], [1.584, 5.235, 17.059], [2.135, 2.465, 17.088], [-5.321, 2.455, 17.091], [-0.52, 3.408, 17.075], [0.001, 0.623, 17.088], [-2.66, 1.545, 17.056], [-1.6, 4.63, 19.272], [-4.239, 5.536, 19.286], [-3.709, 2.78, 19.246], [1.073, 3.699, 19.264], [-6.37, 3.694, 19.261], [0.524, 6.444, 19.297], [-1.075, 1.86, 19.224], [-2.141, 7.368, 19.273], [3.181, 5.527, 19.275]]}, "structure_relaxed_in_r2scan": {"lattice_angstrom": [[6.377, 5.523, 0.0], [-7.971, 2.761, 0.0], [-0.932, 3.615, 34.771]], "species": ["Re", "Re", "Re", "Re", "Re", "Re", "Re", "Re", "Re", "Re", "Re", "Re", "Re", "Re", "Re", "Re", "Re", "Re", "N", "N", "N", "N", "N", "Ga", "Ga", "Ga", "Ga", "Ga", "Ga", "Ga", "N", "N", "N", "N", "N", "N", "N", "Ga", "Ga", "Ga", "Ga", "Ga", "Ga", "Ga", "N", "N", "N", "N", "N", "N", "N", "Ga", "Ga", "Ga", "Ga", "Ga", "Ga", "Ga", "N", "N", "N", "N", "N", "N", "N", "Ga", "Ga", "Ga", "Ga", "Ga", "Ga", "Ga", "N", "N", "N", "N", "N", "N", "N", "Ga", "Ga", "Ga", "Ga", "Ga", "Ga", "Ga", "N", "N", "N", "N", "N", "N", "N", "Ga", "Ga", "Ga", "Ga", "Ga", "Ga", "Ga", "N", "N", "N", "N", "N", "N", "N", "Ga", "Ga", "Ga", "Ga", "Ga", "Ga", "Ga", "N", "N", "N", "N", "N", "N", "N", "Ga", "Ga", "Ga", "Ga", "Ga", "Ga", "Ga", "N", "N", "N", "N", "N", "N", "N", "Re", "Re", "Re", "Re", "Re", "Re", "Re", "Re", "Re", "Re", "Re", "Re", "Re", "Re", "Re", "Re", "Re", "Re", "Re", "Re", "Re", "Re", "Re", "Re", "Re", "Re", "Re", "Re", "Re", "Re", "Re", "Re", "Re", "Re", "Re", "Re"], "cartesian_positions_angstrom": [[-7.591, 2.481, -13.283], [-0.673, 5.316, -13.272], [-3.304, 6.194, -13.228], [2.038, 4.367, -13.295], [-4.911, 1.585, -13.213], [-0.136, 2.513, -13.213], [-2.239, 0.653, -13.18], [-2.784, 3.428, -13.205], [-5.453, 4.31, -13.204], [-1.723, 6.498, -11.114], [0.924, 5.52, -11.187], [3.621, 4.6, -11.038], [-0.601, 0.944, -11.083], [-6.048, 2.742, -11.074], [-3.31, 1.862, -11.037], [-1.203, 3.83, -11.078], [1.478, 2.856, -11.106], [-3.889, 4.696, -11.074], [1.428, 6.965, -9.932], [4.216, 6.168, -9.895], [-0.1, 2.639, -9.895], [-2.817, 3.48, -9.901], [-5.544, 4.266, -9.897], [-6.286, 3.749, -8.077], [-0.012, 3.567, -8.074], [-1.634, 0.893, -8.024], [1.562, 6.47, -8.035], [-1.599, 6.45, -8.372], [-3.154, 3.681, -8.006], [3.182, 3.729, -8.234], [-7.926, 2.778, -7.545], [-0.035, 5.472, -7.554], [-3.19, 5.557, -7.52], [3.137, 5.516, -7.416], [1.633, 2.803, -7.432], [-4.76, 2.777, -7.394], [-1.598, 2.717, -7.379], [-4.778, 2.77, -5.464], [-3.182, 5.547, -5.553], [-1.591, 2.747, -5.455], [-0.023, 5.513, -5.56], [0.015, -0.007, -5.557], [1.611, 2.777, -5.495], [3.169, 5.51, -5.484], [-6.384, 3.689, -4.867], [3.202, 3.677, -4.854], [-3.181, 3.702, -4.86], [-1.59, 6.448, -4.888], [-1.59, 0.897, -4.867], [0.006, 3.688, -4.865], [1.571, 6.438, -4.868], [-6.377, 3.682, -2.917], [3.188, 3.682, -2.917], [-3.188, 3.682, -2.917], [-1.594, 6.443, -2.917], [-1.594, 0.92, -2.917], [0.0, 3.682, -2.917], [1.594, 6.443, -2.917], [-4.783, 2.761, -2.277], [-3.188, 5.522, -2.277], [-1.594, 2.761, -2.277], [0.0, 5.522, -2.277], [0.0, 0.0, -2.277], [1.594, 2.761, -2.277], [3.188, 5.522, -2.277], [-4.783, 2.761, -0.32], [-3.188, 5.522, -0.32], [-1.594, 2.761, -0.32], [0.0, 5.522, -0.32], [0.0, 0.0, -0.32], [1.594, 2.761, -0.32], [3.188, 5.522, -0.32], [-6.377, 3.682, 0.32], [3.188, 3.682, 0.32], [-3.188, 3.682, 0.32], [-1.594, 6.443, 0.32], [-1.594, 0.92, 0.32], [0.0, 3.682, 0.32], [1.594, 6.443, 0.32], [-6.377, 3.682, 2.277], [3.188, 3.682, 2.277], [-3.188, 3.682, 2.277], [-1.594, 6.443, 2.277], [-1.594, 0.92, 2.277], [0.0, 3.682, 2.277], [1.594, 6.443, 2.277], [-4.783, 2.761, 2.917], [-3.188, 5.522, 2.917], [-1.594, 2.761, 2.917], [0.0, 5.522, 2.917], [0.0, 0.0, 2.917], [1.594, 2.761, 2.917], [3.188, 5.522, 2.917], [-4.786, 2.765, 4.864], [-3.19, 5.53, 4.871], [-1.598, 2.76, 4.871], [0.001, 5.525, 4.871], [-0.001, 0.004, 4.865], [1.593, 2.762, 4.864], [3.187, 5.525, 4.865], [-6.379, 3.685, 5.519], [3.179, 3.687, 5.51], [-3.196, 3.686, 5.502], [-1.592, 6.453, 5.508], [-1.595, 0.915, 5.513], [0.002, 3.679, 5.504], [1.598, 6.451, 5.507], [-6.383, 3.686, 7.467], [-0.003, 3.673, 7.454], [-1.604, 0.918, 7.466], [3.184, 3.693, 7.46], [-1.584, 6.458, 7.461], [-3.2, 3.698, 7.45], [1.598, 6.443, 7.456], [0.012, 5.517, 8.057], [-1.612, 2.761, 8.051], [-3.189, 5.546, 8.057], [1.602, 2.752, 8.133], [0.002, 0.024, 8.143], [-4.799, 2.762, 8.121], [3.18, 5.525, 8.128], [0.001, 5.493, 10.011], [-1.634, 2.774, 10.003], [-3.164, 5.557, 10.012], [1.576, 2.795, 10.082], [-1.623, 8.267, 10.102], [-4.741, 2.772, 10.062], [3.173, 5.526, 10.107], [-1.542, 6.422, 10.602], [-0.054, 3.651, 10.603], [-3.188, 3.751, 10.598], [1.554, 6.423, 10.757], [3.225, 3.679, 10.752], [-1.636, 0.966, 10.728], [-6.353, 3.674, 11.001], [0.005, 0.659, 12.796], [2.234, 2.399, 12.707], [-1.278, 6.2, 12.734], [-0.38, 3.524, 12.723], [-3.113, 4.061, 12.727], [1.595, 5.36, 12.84], [-5.334, 2.329, 12.685], [4.112, 4.159, 12.838], [-2.467, 1.424, 12.8], [-2.091, 7.34, 14.892], [1.062, 3.64, 14.869], [-1.591, 4.584, 14.884], [-1.05, 1.827, 14.871], [-4.232, 5.473, 14.869], [-3.73, 2.747, 14.852], [3.209, 5.51, 14.913], [0.525, 6.429, 14.865], [-6.359, 3.664, 14.854], [-1.07, 6.129, 17.15], [4.247, 4.258, 17.148], [-3.184, 4.264, 17.143], [1.578, 5.194, 17.132], [2.128, 2.43, 17.14], [-5.318, 2.432, 17.148], [-0.536, 3.377, 17.157], [-0.01, 0.594, 17.128], [-2.662, 1.501, 17.131], [-1.564, 4.585, 19.29], [-4.21, 5.491, 19.315], [-3.677, 2.748, 19.283], [1.108, 3.661, 19.288], [-6.352, 3.678, 19.302], [0.56, 6.432, 19.311], [-1.025, 1.83, 19.28], [-2.109, 7.351, 19.288], [3.212, 5.512, 19.3]]}}], "notes_on_the_results": {"notes": ["in cell 2 the two interfaces together hold much more N than the semiconductor's formula gives, as the search could add and remove atoms; a real contact with less N to draw on could have another barrier", "the search could add or remove atoms at the chemical potentials given, as if from a reservoir, and the interface energy includes what that gained; had the two crystals been their only source, with pure elements left over, the same cells would give 2.51 J/m², or less if those elements reacted in turn"]}, "run_times": ["structure search with the learned potential PET-MAD, 2 runs (78 to 171 atoms): 324 to 591 s each on 16 vCPUs (Intel Xeon).", "r²SCAN relaxation in our DFT code, 2 runs (78 to 171 atoms): 125 to 262 s each on 16 vCPUs (AMD EPYC).", "r²SCAN single point in our DFT code (78 atoms): 232 s on 16 vCPUs (AMD EPYC).", "r²SCAN single point in our DFT code (171 atoms): 260 s on 16 vCPUs (Intel Xeon)."]}